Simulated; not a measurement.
{"formula": "CsAg3S2", "space_group": "C2/m", "property": "infrared spectrum", "method": {"name": "r²SCAN, from the harmonic vibrations at Γ and the Born charges", "program": "dft", "known_error": "In our tests of r²SCAN on 200 measured infrared and Raman lines of 41 crystals, half of the frequencies were within 1.6% and nine in ten within 7%, soft ones worst, but no intensity was compared with a measurement."}, "notes": ["By symmetry, the optical modes are 12Ag + 6Bg, seen in Raman spectra alone; and 5Au + 10Bu, seen in infrared spectra alone.", "Only a few kinds of bond are examined in naming a mode's motion, so it may also stretch others.", "The lines are at their harmonic, transverse frequencies. Stability away from Γ wasn't calculated. Intensities are areas, averaged over directions and for a mole of the formula as it's written. A relative one has the largest as 100, and is null where symmetry forbids the line. Brackets give the direction of the field that is absorbed. Only the main shares of the kinetic energy are given.", "The remaining notes are on the crystal's structure and ground state.", "A real form can lie above another if it is made at high pressure or temperature. DFT can also misrank two forms, as r²SCAN puts rutile above anatase, and hcp Co above bcc.", "r²SCAN puts Cu's and Ag's filled d levels too high, so such a compound's gap is typically 0.6 to 1.1 eV too narrow, and can close."], "values": {"infrared_active_lines": 15, "strongest_line_cm-1": 140, "its_intensity_km_per_mol": 397, "total_intensity_km_per_mol": 1009, "highest_polar_longitudinal_frequency_cm-1": 266, "lines": [{"frequency_cm-1": 32, "symmetry": "Bg", "relative_intensity": null, "raman_active": true, "kinetic_energy": "Ag 76%"}, {"frequency_cm-1": 37, "symmetry": "Bu (⊥ b)", "relative_intensity": 1, "raman_active": false, "kinetic_energy": "Ag 96%"}, {"frequency_cm-1": 37, "symmetry": "Au (∥ b)", "relative_intensity": 3, "raman_active": false, "kinetic_energy": "Ag 89%"}, {"frequency_cm-1": 41, "symmetry": "Ag", "relative_intensity": null, "raman_active": true, "kinetic_energy": "Ag 67%, Cs 23%"}, {"frequency_cm-1": 45, "symmetry": "Ag", "relative_intensity": null, "raman_active": true, "kinetic_energy": "Ag 66%, Cs 26%"}, {"frequency_cm-1": 47, "symmetry": "Bg", "relative_intensity": null, "raman_active": true, "kinetic_energy": "Cs 87%"}, {"frequency_cm-1": 48, "symmetry": "Bu (⊥ b)", "relative_intensity": 0, "raman_active": false, "kinetic_energy": "Cs 66%, Ag 33%"}, {"frequency_cm-1": 51, "symmetry": "Au (∥ b)", "relative_intensity": 0, "raman_active": false, "kinetic_energy": "Cs 70%, Ag 29%"}, {"frequency_cm-1": 56, "symmetry": "Bu (⊥ b)", "relative_intensity": 3, "raman_active": false, "kinetic_energy": "Ag 85%"}, {"frequency_cm-1": 57, "symmetry": "Bg", "relative_intensity": null, "raman_active": true, "kinetic_energy": "Ag 80%, S 17%"}, {"frequency_cm-1": 58, "symmetry": "Ag", "relative_intensity": null, "raman_active": true, "kinetic_energy": "Ag 88%"}, {"frequency_cm-1": 63, "symmetry": "Ag", "relative_intensity": null, "raman_active": true, "kinetic_energy": "Cs 68%, Ag 30%"}, {"frequency_cm-1": 69, "symmetry": "Au (∥ b)", "relative_intensity": 0, "raman_active": false, "kinetic_energy": "Ag 82%, S 16%"}, {"frequency_cm-1": 71, "symmetry": "Ag", "relative_intensity": null, "raman_active": true, "kinetic_energy": "Cs 55%, Ag 45%"}, {"frequency_cm-1": 73, "symmetry": "Ag", "relative_intensity": null, "raman_active": true, "kinetic_energy": "Ag 81%"}, {"frequency_cm-1": 76, "symmetry": "Bu (⊥ b)", "relative_intensity": 4, "raman_active": false, "kinetic_energy": "Cs 49%, Ag 49%"}, {"frequency_cm-1": 79, "symmetry": "Bu (⊥ b)", "relative_intensity": 7, "raman_active": false, "kinetic_energy": "Ag 70%, Cs 23%"}, {"frequency_cm-1": 85, "symmetry": "Bg", "relative_intensity": null, "raman_active": true, "kinetic_energy": "Ag 95%"}, {"frequency_cm-1": 86, "symmetry": "Ag", "relative_intensity": null, "raman_active": true, "kinetic_energy": "Ag 83%"}, {"frequency_cm-1": 92, "symmetry": "Bu (⊥ b)", "relative_intensity": 0, "raman_active": false, "kinetic_energy": "Ag 81%, S 18%"}, {"frequency_cm-1": 95, "symmetry": "Ag", "relative_intensity": null, "raman_active": true, "kinetic_energy": "Ag 87%"}, {"frequency_cm-1": 140, "symmetry": "Au (∥ b)", "relative_intensity": 100, "raman_active": false, "kinetic_energy": "S 81%, Ag 17%", "motion": "stretches Ag–S"}, {"frequency_cm-1": 167, "symmetry": "Bg", "relative_intensity": null, "raman_active": true, "kinetic_energy": "S 84%, Ag 16%", "motion": "stretches Ag–S"}, {"frequency_cm-1": 172, "symmetry": "Bu (⊥ b)", "relative_intensity": 51, "raman_active": false, "kinetic_energy": "S 79%, Ag 21%", "motion": "stretches Ag–S"}, {"frequency_cm-1": 187, "symmetry": "Bg", "relative_intensity": null, "raman_active": true, "kinetic_energy": "S 80%, Ag 20%", "motion": "stretches Ag–S"}, {"frequency_cm-1": 188, "symmetry": "Ag", "relative_intensity": null, "raman_active": true, "kinetic_energy": "S 76%, Ag 24%", "motion": "stretches Ag–S"}, {"frequency_cm-1": 202, "symmetry": "Au (∥ b)", "relative_intensity": 2, "raman_active": false, "kinetic_energy": "S 79%, Ag 21%", "motion": "stretches Ag–S"}, {"frequency_cm-1": 207, "symmetry": "Bu (⊥ b)", "relative_intensity": 51, "raman_active": false, "kinetic_energy": "S 84%, Ag 16%", "motion": "stretches Ag–S"}, {"frequency_cm-1": 218, "symmetry": "Ag", "relative_intensity": null, "raman_active": true, "kinetic_energy": "S 89%", "motion": "stretches Ag–S"}, {"frequency_cm-1": 234, "symmetry": "Bu (⊥ b)", "relative_intensity": 29, "raman_active": false, "kinetic_energy": "S 79%, Ag 21%", "motion": "stretches Ag–S"}, {"frequency_cm-1": 239, "symmetry": "Ag", "relative_intensity": null, "raman_active": true, "kinetic_energy": "S 88%", "motion": "stretches Ag–S"}, {"frequency_cm-1": 265, "symmetry": "Bu (⊥ b)", "relative_intensity": 1, "raman_active": false, "kinetic_energy": "S 97%", "motion": "stretches Ag–S"}, {"frequency_cm-1": 272, "symmetry": "Ag", "relative_intensity": null, "raman_active": true, "kinetic_energy": "S 94%", "motion": "stretches Ag–S"}]}, "structure": {"cell": {"a": 16.147, "b": 4.325, "c": 9.118, "beta": 112.88}, "sites": [["Cs", "4i", 0.1343, 0, 0.0414], ["Ag", "4i", 0.0601, 0, 0.4056], ["Ag", "4i", 0.3104, 0, 0.5824], ["Ag", "4i", 0.4053, 0, 0.3561], ["S", "4i", 0.1918, 0, 0.689], ["S", "4i", 0.4769, 0, 0.7631]], "relaxed_in": "r²SCAN", "starting_structure": "a measured one from the Crystallography Open Database"}, "ground_state": {"method": "r²SCAN", "program": "dft", "energy_above_hull_meV_per_atom": 21, "magnetic_order": "none"}, "notes_on_the_results": {"notes": ["The Born charges, as means over directions and each element's atoms, are 1.50 for Cs, 0.94 for Ag and −2.16 for S. A line's dipole needn't follow from the mean Born charges, since their principal values run from 1.20 to 2.10 for Cs, from 0.27 to 1.50 for Ag and from −2.61 to −1.77 for S.", "The remaining notes are on the crystal's structure and ground state.", "The crystal lies 21 meV per atom above another structure of this formula, one built by analogy with a form of CsAu₃S₂, in space group P-3m1."]}, "run_times": {"this_property": ["r²SCAN DFPT Γ-point phonons, permittivity and Born charges with their ground state (12 atoms, 144 k-points, further k-points of its own for the field's response): 2.0 min on 16 vCPUs (AMD EPYC)."]}}